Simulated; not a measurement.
{"formula": "Rb2PoI6", "space_group": "I4/m", "property": "relaxed structure and formation energy", "method": {"name": "r²SCAN+rVV10", "program": "our DFT code", "known_error": "On compounds with a large volume per atom in our tests, it missed measured formation enthalpies by 0.06 eV per atom and volumes by 1.7% on average."}, "notes": ["A learned potential took the relaxation's first steps, and DFT finished it. No distortion of lower symmetry was looked for, except any that an order of spins or orbitals brings, so the crystal may be unstable against one.", "The values with spin–orbit coupling rest on a further run, with no atom moved. All the others leave it out. In our tests on six compounds, our DFT code and VASP differed by 0.01 eV per atom on average in the coupling's effect on the formation energy.", "The hull is built from a list of measured and predicted phases of these elements, in the same method. Most of those were relaxed by a learned potential and then loosely by DFT, which in a few left the potential's cell as it was.", "Without spin–orbit coupling, which lowers free atoms of Tl, Pb, Bi and Po, the cohesive energy is too high.", "The density takes Po's mass number as 209.", "A label such as I1 counts that element's sites, in the structure's order.", "Nearly all the compounds of Po from which the hull is built are copies of like elements' compounds, so a missing competing phase is likelier than usual.", "Polonium has no stable isotope, so this crystal is radioactive.", "Without spin–orbit coupling, the gap in r²SCAN+rVV10 of a compound of Pb, Bi or Po can be far wider than the real one, as it is in PbTe and Bi₂Te₃.", "With spin–orbit coupling a gap in r²SCAN+rVV10 is usually too narrow, so it needn't be nearer the real one than the gap without."], "values": {"formation_energy_eV_per_atom": -0.946, "energy_above_hull_meV_per_atom": 0, "cohesive_energy_eV_per_atom": 2.37, "band_gap_eV": 2.06, "gap_is_direct": false, "least_direct_gap_eV": 2.16, "density_g_per_cm3": 4.82, "volume_Å3_per_atom": 43.71, "magnetic_order": "none", "formation_energy_with_spin_orbit_eV_per_atom": -0.897, "band_gap_with_spin_orbit_eV": 1.23, "least_direct_gap_with_spin_orbit_eV": 1.29, "dimensions_of_bonding": 3, "is_polar": false, "nearest_neighbours_Å": {"Po–I": 3.0, "Rb–I": 3.77}, "neighbours": {"Rb": "8 I (4 at 3.77 and 4 at 4.00 Å) [4 more I at 4.63 Å]", "Po": "6 I (4 at 3.00 and 2 at 3.01 Å) [PoI₆ octahedron]", "I1": "1 Po at 3.01 Å and 4 Rb at 4.00 Å", "I2": "1 Po at 3.00 Å and 2 Rb at 3.77 Å"}, "lowest_mixture_of_other_formulas": [{"formula": "PoI4", "space_group": "C2/c", "share_of_atoms": 0.556, "formation_energy_eV_per_atom": -0.23, "structure_is_by_analogy": true}, {"formula": "RbI", "space_group": "Fm-3m", "share_of_atoms": 0.444, "formation_energy_eV_per_atom": -1.71, "structure_is_from": "the Materials Project"}], "energy_above_that_mixture_meV_per_atom": -58}, "structure": {"cell": {"a": 8.006, "c": 12.275}, "sites": [["Rb", "4d", 0, 0.5, 0.25], ["Po", "2a", 0, 0, 0], ["I", "4e", 0, 0, 0.2453], ["I", "8h", 0.2027, 0.3154, 0]], "relaxed_in": "r²SCAN+rVV10", "before_relaxation": {"source": "a guess, made by putting other elements into another crystal's structure, with its cell estimated from like compounds, by learned potentials and a fit to DFT's volumes", "space_group": "I4/m", "cell": {"a": 8.194, "c": 12.153}, "sites": [["Rb", "4d", 0, 0.5, 0.25], ["Po", "2a", 0, 0, 0], ["I", "4e", 0, 0, 0.2476], ["I", "8h", 0.2042, 0.3046, 0]]}}, "notes_on_the_results": {"notes": ["The formation energy is relative to bcc Rb, simple cubic Po and solid I₂.", "Another structure of this formula, one built by analogy with a form of Rb₂ThI₆, in space group P2_1/c, lies 4 meV per atom below the crystal, which counts as a tie, and has nearly the same volume.", "The relaxed crystal is itself among the listed phases, one built by analogy with a form of Rb₂TeBr₆.", "No moments survive from a start with parallel spins.", "The band gap is indirect, from the zone-boundary point k = (0.5, 0.5, 0.5) to the zone-boundary point k = (0.5, 0, 0.5). The least direct gap lies at the zone-boundary point k = (0.5, 0, 0.5). Here k is in the reciprocal axes of the conventional cell."]}, "run_times": {"relaxation_and_ground_state": ["The learned potential PET-MAD, first guess at the structure, which DFT may not use (9 atoms): 16 s on 4 vCPUs (AMD EPYC).", "Our DFT code, r²SCAN+rVV10 single point, 2 runs (9 atoms): 10 s (16 k-points) and 27 s (3×3×3 k-mesh, spin-polarised) on 4 vCPUs (AMD EPYC).", "Our DFT code, r²SCAN+rVV10 relaxation (9 atoms, 3×3×3 k-mesh, 12 steps): 1.8 min on 4 vCPUs (AMD EPYC).", "Our DFT code, r²SCAN+rVV10 relaxation (9 atoms, 5×5×5 k-mesh, 2 steps): 28 s on 16 vCPUs (Intel Xeon).", "Our DFT code, r²SCAN+rVV10 single point with band energies, 2 runs (9 atoms, 3×3×3 k-mesh): 8 s (bands at 44 k-points) and 18 s (bands at 52 k-points) on 16 vCPUs.", "Our DFT code, r²SCAN+rVV10 single point with band energies, 2 runs (9 atoms, 3×3×3 k-mesh, bands at 15 k-points): 14 s each on 4 vCPUs (AMD EPYC).", "Our DFT code, r²SCAN+rVV10+SOC single point with band energies, 2 runs (9 atoms, 16 k-points): 64 s (bands at 11 k-points) and 7.2 min (with a search for the band edges over many further k-points) on 16 vCPUs (Intel Xeon).", "Together these used 2.6 vCPU-hours."]}}